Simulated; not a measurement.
{"series": "Wet etching by water, with 3 further water molecules: SiH–SiH₃, with SiH₃ or OSiH₃ on the centre", "what_changes": "the number of OSiH₃ groups on the centre", "about": "These values are gathered from the members' own records, and the series may have further members that aren't given here. A pair of members is compared in the methods that have both. The methods disagree on it if two put it in opposite orders, each by more than any stated margin, and it's otherwise too close to tell if one is within that margin. Signs are counted likewise. A percentage is null where the mean size is within the margin. Agreement between methods doesn't show that they're right.", "quantities": [{"quantity": "the free-energy barrier at 25 °C, in kJ/mol, as the largest rise from the separate reactants, their complex or an intermediate", "methods_and_checks": ["Each cluster is a free molecule, whose name gives the bond that breaks after a dash, or as atoms 1 and 2 of its SMILES, and one step's rate isn't a film's etch rate. The functionals' values are def2-TZVPD single points by PySCF 2.15.1, in SMD water unless another continuum is named, on B3LYP-D4's structures, which a learned potential proposed, and with B3LYP-D4's vibrations. Any CCSD(T) is Psi4 1.11's DLPNO, with MP2's correction to the basis limit and ωB97M-V's solvation. The separate reactants are the cluster alone, and the etchant with its waters, each at 1 mol/L but for water, which is pure. Every method's barrier is along the path whose top is the lowest found by ωB97M-V, though it may start from a minimum beside that path, and every method's highest free energy is on that same path, which needn't be the lowest by the other methods. These calculations missed their check against measurements. ωB97M-V's barriers are 13 kJ/mol (17%) off on average for molecules in water, and order 49 of 53 clearly different pairs rightly, but its differences are about as far off as the measured ones are large. Against films' etch rates it's 27 kJ/mol (30%) off for Si, Ge and their compounds, and 44 (54%) too low for metals' oxides. It orders only 24 of 35 clear pairs of films rightly, and wrongly makes nitride faster than silica in dilute HF, and Ge slower than Si in H₂O₂."], "members": [{"member": "SiH(SiH₃)₂–SiH₃", "note": "Direct.", "ωB97M-V": 141.2, "PBE0-D3(BJ)": 137.1, "r²SCAN-D4": 138.1, "LC-ωPBE-D3(BJ)": 153.4, "CCSD(T)": 157.1, "ωB97M-V in C-PCM": 154.7}, {"member": "SiH(OSiH₃)(SiH₃)–SiH₃", "note": "Associative.", "ωB97M-V": 106.2, "PBE0-D3(BJ)": 105.7, "r²SCAN-D4": 102.9, "LC-ωPBE-D3(BJ)": 120.0, "CCSD(T)": 122.4, "ωB97M-V in C-PCM": 118.2}, {"member": "SiH(OSiH₃)₂–SiH₃", "note": "Associative.", "ωB97M-V": 99.5, "PBE0-D3(BJ)": 98.1, "r²SCAN-D4": 92.9, "LC-ωPBE-D3(BJ)": 112.3, "ωB97M-V in C-PCM": 111.2}], "agreement": {"margin": 4.0, "all methods": {"on_each_member's_sign": {"agree": 3, "disagree": 0}, "on_each_pair's_order": {"agree": 3, "disagree": 0}}, "PBE0-D3(BJ) against ωB97M-V": {"on_each_member's_sign": {"agree": 3, "disagree": 0}, "on_each_pair's_order": {"agree": 3, "disagree": 0}, "mean_difference": -2.0, "mean_absolute_difference_as_percent_of_the_mean_size": 1.7, "mean_absolute_difference_in_changes_between_members_as_percent_of_their_mean_size": 8.6}, "r²SCAN-D4 against ωB97M-V": {"on_each_member's_sign": {"agree": 3, "disagree": 0}, "on_each_pair's_order": {"agree": 3, "disagree": 0}, "mean_difference": -4.33, "mean_absolute_difference_as_percent_of_the_mean_size": 3.7, "mean_absolute_difference_in_changes_between_members_as_percent_of_their_mean_size": 8.4}, "LC-ωPBE-D3(BJ) against ωB97M-V": {"on_each_member's_sign": {"agree": 3, "disagree": 0}, "on_each_pair's_order": {"agree": 3, "disagree": 0}, "mean_difference": 12.9, "mean_absolute_difference_as_percent_of_the_mean_size": 11.2, "mean_absolute_difference_in_changes_between_members_as_percent_of_their_mean_size": 3.8}, "ωB97M-V in C-PCM against ωB97M-V": {"on_each_member's_sign": {"agree": 3, "disagree": 0}, "on_each_pair's_order": {"agree": 3, "disagree": 0}, "mean_difference": 12.4, "mean_absolute_difference_as_percent_of_the_mean_size": 10.7, "mean_absolute_difference_in_changes_between_members_as_percent_of_their_mean_size": 4.3}, "CCSD(T) against ωB97M-V": {"on_each_member's_sign": {"agree": 2, "disagree": 0}, "on_each_pair's_order": {"agree": 1, "disagree": 0}, "mean_difference": 16.1, "mean_absolute_difference_as_percent_of_the_mean_size": 13.0, "mean_absolute_difference_in_changes_between_members_as_percent_of_their_mean_size": 0.9}}}, {"quantity": "the path's highest free energy above the separate reactants at 25 °C, in kJ/mol", "methods_and_checks": ["Each cluster is a free molecule, whose name gives the bond that breaks after a dash, or as atoms 1 and 2 of its SMILES, and one step's rate isn't a film's etch rate. The functionals' values are def2-TZVPD single points by PySCF 2.15.1, in SMD water unless another continuum is named, on B3LYP-D4's structures, which a learned potential proposed, and with B3LYP-D4's vibrations. Any CCSD(T) is Psi4 1.11's DLPNO, with MP2's correction to the basis limit and ωB97M-V's solvation. The separate reactants are the cluster alone, and the etchant with its waters, each at 1 mol/L but for water, which is pure. Every method's barrier is along the path whose top is the lowest found by ωB97M-V, though it may start from a minimum beside that path, and every method's highest free energy is on that same path, which needn't be the lowest by the other methods. These calculations missed their check against measurements. ωB97M-V's barriers are 13 kJ/mol (17%) off on average for molecules in water, and order 49 of 53 clearly different pairs rightly, but its differences are about as far off as the measured ones are large. Against films' etch rates it's 27 kJ/mol (30%) off for Si, Ge and their compounds, and 44 (54%) too low for metals' oxides. It orders only 24 of 35 clear pairs of films rightly, and wrongly makes nitride faster than silica in dilute HF, and Ge slower than Si in H₂O₂."], "members": [{"member": "SiH(SiH₃)₂–SiH₃", "ωB97M-V": 141.2, "PBE0-D3(BJ)": 137.1, "r²SCAN-D4": 138.1, "LC-ωPBE-D3(BJ)": 153.4, "CCSD(T)": 157.1, "ωB97M-V in C-PCM": 154.7}, {"member": "SiH(OSiH₃)(SiH₃)–SiH₃", "ωB97M-V": 106.2, "PBE0-D3(BJ)": 105.7, "r²SCAN-D4": 102.9, "LC-ωPBE-D3(BJ)": 120.0, "CCSD(T)": 122.4, "ωB97M-V in C-PCM": 118.2}, {"member": "SiH(OSiH₃)₂–SiH₃", "ωB97M-V": 99.5, "PBE0-D3(BJ)": 98.1, "r²SCAN-D4": 92.9, "LC-ωPBE-D3(BJ)": 112.3, "ωB97M-V in C-PCM": 111.2}], "agreement": {"margin": 4.0, "all methods": {"on_each_member's_sign": {"agree": 3, "disagree": 0}, "on_each_pair's_order": {"agree": 3, "disagree": 0}}, "PBE0-D3(BJ) against ωB97M-V": {"on_each_member's_sign": {"agree": 3, "disagree": 0}, "on_each_pair's_order": {"agree": 3, "disagree": 0}, "mean_difference": -2.0, "mean_absolute_difference_as_percent_of_the_mean_size": 1.7, "mean_absolute_difference_in_changes_between_members_as_percent_of_their_mean_size": 8.6}, "r²SCAN-D4 against ωB97M-V": {"on_each_member's_sign": {"agree": 3, "disagree": 0}, "on_each_pair's_order": {"agree": 3, "disagree": 0}, "mean_difference": -4.33, "mean_absolute_difference_as_percent_of_the_mean_size": 3.7, "mean_absolute_difference_in_changes_between_members_as_percent_of_their_mean_size": 8.4}, "LC-ωPBE-D3(BJ) against ωB97M-V": {"on_each_member's_sign": {"agree": 3, "disagree": 0}, "on_each_pair's_order": {"agree": 3, "disagree": 0}, "mean_difference": 12.9, "mean_absolute_difference_as_percent_of_the_mean_size": 11.2, "mean_absolute_difference_in_changes_between_members_as_percent_of_their_mean_size": 3.8}, "ωB97M-V in C-PCM against ωB97M-V": {"on_each_member's_sign": {"agree": 3, "disagree": 0}, "on_each_pair's_order": {"agree": 3, "disagree": 0}, "mean_difference": 12.4, "mean_absolute_difference_as_percent_of_the_mean_size": 10.7, "mean_absolute_difference_in_changes_between_members_as_percent_of_their_mean_size": 4.3}, "CCSD(T) against ωB97M-V": {"on_each_member's_sign": {"agree": 2, "disagree": 0}, "on_each_pair's_order": {"agree": 1, "disagree": 0}, "mean_difference": 16.1, "mean_absolute_difference_as_percent_of_the_mean_size": 13.0, "mean_absolute_difference_in_changes_between_members_as_percent_of_their_mean_size": 0.9}}}, {"quantity": "the free energy of the whole reaction with the neutral reagent, between separate molecules with no explicit water at 25 °C, in kJ/mol", "methods_and_checks": ["Each cluster is a free molecule, whose name gives the bond that breaks after a dash, or as atoms 1 and 2 of its SMILES, and one step's rate isn't a film's etch rate. The functionals' values are def2-TZVPD single points by PySCF 2.15.1, in SMD water unless another continuum is named, on B3LYP-D4's structures, which a learned potential proposed, and with B3LYP-D4's vibrations. Any CCSD(T) is Psi4 1.11's DLPNO, with MP2's correction to the basis limit and ωB97M-V's solvation. The separate reactants are the cluster alone, and the etchant with its waters, each at 1 mol/L but for water, which is pure.", "Against eight measured equilibria, ωB97M-V's net reactions are 28 kJ/mol (109%) too favourable for the four in which HF replaces a borate's OH, and 6 (47%) off on average for the rest."], "members": [{"member": "SiH(SiH₃)₂–SiH₃", "ωB97M-V": -60.4, "PBE0-D3(BJ)": -39.5, "r²SCAN-D4": -52.9, "LC-ωPBE-D3(BJ)": -45.9, "CCSD(T)": -53.1, "ωB97M-V in C-PCM": -64.4}, {"member": "SiH(OSiH₃)(SiH₃)–SiH₃", "ωB97M-V": -109.8, "PBE0-D3(BJ)": -87.8, "r²SCAN-D4": -102.6, "LC-ωPBE-D3(BJ)": -94.9, "CCSD(T)": -103.9, "ωB97M-V in C-PCM": -113.9}, {"member": "SiH(OSiH₃)₂–SiH₃", "ωB97M-V": -132.9, "PBE0-D3(BJ)": -111.3, "r²SCAN-D4": -126.8, "LC-ωPBE-D3(BJ)": -117.4, "CCSD(T)": -127.8, "ωB97M-V in C-PCM": -136.9}], "agreement": {"margin": 4.0, "all methods": {"on_each_member's_sign": {"agree": 3, "disagree": 0}, "on_each_pair's_order": {"agree": 3, "disagree": 0}}, "PBE0-D3(BJ) against ωB97M-V": {"on_each_member's_sign": {"agree": 3, "disagree": 0}, "on_each_pair's_order": {"agree": 3, "disagree": 0}, "mean_difference": 21.5, "mean_absolute_difference_as_percent_of_the_mean_size": 21.3, "mean_absolute_difference_in_changes_between_members_as_percent_of_their_mean_size": 1.5}, "r²SCAN-D4 against ωB97M-V": {"on_each_member's_sign": {"agree": 3, "disagree": 0}, "on_each_pair's_order": {"agree": 3, "disagree": 0}, "mean_difference": 6.93, "mean_absolute_difference_as_percent_of_the_mean_size": 6.9, "mean_absolute_difference_in_changes_between_members_as_percent_of_their_mean_size": 1.9}, "LC-ωPBE-D3(BJ) against ωB97M-V": {"on_each_member's_sign": {"agree": 3, "disagree": 0}, "on_each_pair's_order": {"agree": 3, "disagree": 0}, "mean_difference": 15.0, "mean_absolute_difference_as_percent_of_the_mean_size": 14.8, "mean_absolute_difference_in_changes_between_members_as_percent_of_their_mean_size": 1.4}, "CCSD(T) against ωB97M-V": {"on_each_member's_sign": {"agree": 3, "disagree": 0}, "on_each_pair's_order": {"agree": 3, "disagree": 0}, "mean_difference": 6.1, "mean_absolute_difference_as_percent_of_the_mean_size": 6.0, "mean_absolute_difference_in_changes_between_members_as_percent_of_their_mean_size": 3.0}, "ωB97M-V in C-PCM against ωB97M-V": {"on_each_member's_sign": {"agree": 3, "disagree": 0}, "on_each_pair's_order": {"agree": 3, "disagree": 0}, "mean_difference": -4.03, "mean_absolute_difference_as_percent_of_the_mean_size": 4.0, "mean_absolute_difference_in_changes_between_members_as_percent_of_their_mean_size": 0.1}}}]}